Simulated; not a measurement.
{"material": "amorphous SiO₂/largely crystalline HfO₂ with an oxide layer of Nb, at 3.6×10¹⁴ cations/cm²", "family": "thinner and thicker dipole layers between amorphous silica and largely crystalline hafnia", "design": {"dopant": "Nb", "codopant": null, "share": 50, "cations": 4}, "added_cations_1e14_per_cm2": {"Nb": 3.63}, "method": "Learned potentials made this structure. NEP89 quenched the two films, and PET-MAD relaxed them, and then, with every mass set to 25 u, melted the middle of the stack at 5000 K, held it at 3200 K for 4.5 ps, cooled it to 1400 K in 9 ps and then to 100 K, and relaxed it. r²SCAN at 500 eV (PAW, Γ point, dipole correction) then relaxed it for up to 12 steps, towards 0.12 eV/Å. Atoms tagged 0 stayed where the potentials put them, and those tagged 2 moved as one body. The undoped stacks' and crystalline oxides' values were calculated beforehand in the DFT code, with the same PAW files. A threshold shift is the vacuum step of a blank, which is the same stack with a layer of HfO₂, less this stack's. The blank's layer has as many cations as this one. What HSE06 adds to the blank is taken from a blank with eight. No cell was tested for whether bonds still join the silica to the hafnia.", "check_against_measurements": "At this dose the method failed its check. With La, Al and Y, mean shifts from the blank were 0.165 V off, where predicting no shift gives 0.166, though the three came out in the measured order. From the stack with no layer, which wasn't the check's zero, they were 0.05 V off. The measured values were interpolated or scaled from other doses, and the other elements and quantities are unchecked at this one. No measured shift was compared for Nb.", "limits": "There is no silicon channel, gate metal or fixed charge, and the layer was put at the interface by hand. The potentials have no explicit long-range electrostatics. PET-MAD's energies favour large dipoles more than r²SCAN's do, so it probably exaggerates differences between layers. The slab's free faces can set its gap. The melt's height is fixed by an assumed volume for each oxide, which the added thickness mostly repeats.", "note": "This is one small glass. Its step scatters from glass to glass by 0.6 to 1.2 V, depending on the layer, so only the mean of many is a prediction. A state's shares are as the DFT code divides it among the atoms, and another division would give other shares.", "zero_of_the_shifts": "The blank only adds HfO₂ to HfO₂, which should shift nothing, yet its vacuum step lies 0.21 ± 0.05 V from that of the stack with no layer, for an unknown cause. So the zero of these shifts is unsure by about that much, and those from the blank were mostly more negative than the measured ones.", "threshold_shift_of_all_cells_V": {"mean": -0.245, "standard_error": 0.067, "cells": 128, "mean_from_the_stack_with_no_layer": -0.032}, "r2SCAN": {"vacuum_step_hafnia_less_silica_eV": -1.288, "slab_gap_eV": 3.439, "highest_filled_state_shares": {"O": 0.95, "Si": 0.0, "Hf": 0.04, "Nb": 0.0}, "lowest_empty_state_shares": {"O": 0.33, "Si": 0.0, "Hf": 0.07, "Nb": 0.61}, "threshold_shift_V": -0.093, "largest_force_left_eV_per_angstrom": 0.112, "dopants": {"Nb": {"effective_coordination_number": 4.64, "oxygen_bond_angstrom": 1.927, "share_of_its_oxygens_on_Si": 0.26, "share_of_its_oxygens_on_Hf": 0.74}}, "Si_O_Si_bridges": 43, "oxygens_on_one_Si": 10, "O_O_bonds": 0}, "structure_from_the_learned_potentials": {"cell_angstrom": [10.5, 10.5, 28.0], "elements": "O O Si O O O O O O O Si O O O Si Si O O Si Si O O Si Si O O Si O Si Si O Si Si Si Si Si O Si Si O Si O Si O O O O O Si O O O O O O Si O O O O O O O Si O O Si O O O O O Hf O O Hf O O O O O Hf Hf Hf O Hf O O O O Hf O O O Hf O O Hf Hf O O O O O O O Hf O O O Hf Hf Hf O O O O O O O O Hf O O O Hf Hf Hf O Hf O Hf O O Hf O O O O Hf Hf Hf O O O Nb O O O O Nb O Nb O O Nb O O", "tags": "01011101001011010000100101111100011100000000010100001111011111011111100021121221221111222221221111221121121221112112212122112112122221121122122111111111111111", "positions_angstrom": [[8.918, 8.432, 8.268], [4.14, 7.662, 12.121], [9.775, 1.052, 7.035], [6.1, 8.906, 10.878], [0.113, 7.206, 10.279], [5.204, 1.183, 11.116], [4.837, 8.443, 7.866], [1.912, 5.959, 11.588], [6.283, 1.078, 8.482], [0.777, 1.049, 6.447], [7.496, 9.473, 11.479], [5.702, 6.305, 5.438], [0.598, 9.598, 9.632], [4.838, 6.846, 9.866], [7.134, 6.383, 6.31], [0.938, 8.528, 14.416], [3.78, 4.45, 5.183], [2.109, 9.531, 5.322], [1.842, 8.138, 6.164], [5.511, 2.351, 7.836], [9.865, 8.737, 14.771], [2.535, 3.349, 7.137], [4.111, 5.93, 5.834], [8.215, 3.874, 10.363], [6.579, 3.515, 7.614], [1.865, 9.846, 14.488], [0.68, 0.739, 9.658], [3.55, 2.174, 13.49], [0.584, 6.826, 11.797], [9.843, 8.52, 9.681], [4.159, 5.885, 7.458], [8.142, 3.76, 7.336], [2.794, 3.078, 8.706], [8.38, 2.62, 13.953], [2.396, 4.457, 11.301], [0.096, 2.5, 11.925], [8.94, 2.442, 6.735], [2.239, 0.499, 6.02], [9.228, 8.556, 6.678], [8.087, 7.658, 5.908], [5.133, 6.892, 8.301], [8.111, 5.044, 6.311], [3.501, 2.99, 5.872], [4.367, 2.756, 8.905], [4.866, 2.257, 6.362], [0.427, 1.096, 11.212], [2.849, 6.98, 5.515], [7.792, 5.13, 11.317], [3.508, 9.333, 8.196], [3.264, 0.193, 7.302], [6.653, 6.576, 7.852], [2.259, 8.384, 7.733], [7.662, 0.429, 10.754], [3.914, 4.518, 11.848], [1.447, 3.378, 12.058], [4.638, 8.252, 10.71], [0.204, 7.961, 6.22], [2.335, 4.241, 9.692], [6.955, 2.882, 10.338], [10.013, 5.846, 12.521], [8.773, 8.694, 10.887], [3.063, 0.459, 17.278], [8.663, 4.085, 8.847], [6.504, 1.347, 10.132], [3.649, 9.3, 9.854], [9.554, 3.305, 11.022], [8.468, 5.514, 12.752], [1.922, 1.702, 9.167], [9.807, 2.196, 13.298], [9.102, 10.183, 6.426], [2.8, 1.732, 5.09], [9.939, 0.973, 8.654], [10.26, 8.055, 22.484], [5.016, 10.376, 19.138], [1.694, 2.957, 18.623], [6.759, 2.807, 22.486], [1.309, 5.394, 19.254], [1.512, 4.101, 22.858], [3.26, 1.332, 21.096], [1.693, 8.091, 18.631], [10.258, 9.307, 20.9], [3.26, 2.806, 22.484], [4.994, 1.435, 17.511], [10.392, 9.176, 18.799], [10.435, 4.929, 17.017], [7.95, 8.488, 14.787], [8.51, 1.662, 22.91], [3.26, 6.583, 21.098], [6.761, 6.582, 21.098], [8.508, 9.35, 22.858], [8.51, 5.47, 21.385], [8.589, 10.184, 19.169], [10.261, 6.585, 21.094], [1.509, 1.66, 22.908], [3.075, 0.83, 14.928], [5.367, 7.168, 14.581], [5.352, 5.819, 16.668], [10.192, 4.089, 18.742], [3.26, 8.056, 22.485], [5.009, 1.66, 22.91], [1.508, 0.124, 19.235], [4.925, 1.432, 15.599], [10.259, 1.333, 21.098], [4.642, 10.36, 13.644], [6.791, 7.535, 18.535], [5.01, 6.91, 22.91], [3.881, 7.011, 15.962], [6.759, 9.306, 20.902], [10.259, 4.057, 20.904], [7.58, 9.634, 16.545], [6.823, 9.419, 18.596], [8.578, 0.93, 16.998], [6.761, 8.055, 22.485], [2.83, 5.766, 17.22], [10.453, 10.439, 17.166], [5.006, 4.101, 22.859], [8.506, 4.102, 22.86], [8.335, 4.289, 13.903], [6.76, 1.333, 21.098], [6.895, 1.231, 17.968], [8.512, 6.91, 22.91], [5.01, 0.22, 21.385], [9.778, 7.613, 17.909], [4.371, 3.132, 18.016], [3.259, 4.056, 20.9], [3.218, 4.514, 18.74], [6.719, 5.597, 18.296], [1.508, 0.22, 21.383], [4.965, 5.418, 19.297], [5.009, 5.47, 21.386], [5.009, 9.35, 22.858], [8.508, 0.221, 21.385], [6.759, 4.055, 20.902], [3.112, 5.897, 14.307], [3.19, 9.388, 18.693], [1.508, 9.351, 22.856], [8.444, 1.998, 15.422], [8.503, 5.119, 19.223], [3.26, 9.305, 20.901], [10.26, 2.806, 22.486], [0.893, 6.589, 17.32], [1.509, 5.471, 21.386], [1.508, 6.91, 22.91], [9.858, 2.219, 18.012], [1.613, 1.965, 15.871], [4.394, 5.968, 13.073], [7.766, 6.913, 16.022], [7.278, 4.395, 16.664], [0.96, 7.978, 12.873], [4.198, 8.499, 17.258], [5.18, 1.435, 13.009], [7.5, 9.499, 13.084], [6.754, 5.529, 15.262], [6.995, 2.091, 13.288], [1.576, 7.559, 15.618], [1.229, 1.464, 17.586], [7.73, 6.696, 13.544], [5.721, 4.778, 13.771]]}, "structure_after_r2SCAN": {"cell_angstrom": [10.5, 10.5, 28.0], "elements": "O O Si O O O O O O O Si O O O Si Si O O Si Si O O Si Si O O Si O Si Si O Si Si Si Si Si O Si Si O Si O Si O O O O O Si O O O O O O Si O O O O O O O Si O O Si O O O O O Hf O O Hf O O O O O Hf Hf Hf O Hf O O O O Hf O O O Hf O O Hf Hf O O O O O O O Hf O O O Hf Hf Hf O O O O O O O O Hf O O O Hf Hf Hf O Hf O Hf O O Hf O O O O Hf Hf Hf O O O Nb O O O O Nb O Nb O O Nb O O", "tags": "01011101001011010000100101111100011100000000010100001111011111011111100021121221221111222221221111221121121221112112212122112112122221121122122111111111111111", "positions_angstrom": [[8.918, 8.432, 8.268], [4.082, 7.78, 12.073], [9.775, 1.052, 7.035], [6.131, 8.902, 10.784], [0.093, 7.204, 10.206], [5.22, 1.123, 11.122], [4.837, 8.443, 7.866], [1.897, 6.019, 11.57], [6.283, 1.078, 8.482], [0.777, 1.049, 6.447], [7.488, 9.515, 11.427], [5.702, 6.305, 5.438], [0.602, 9.614, 9.642], [4.817, 6.865, 9.865], [7.134, 6.383, 6.31], [0.797, 8.712, 14.254], [3.78, 4.45, 5.183], [2.109, 9.531, 5.322], [1.842, 8.138, 6.164], [5.511, 2.351, 7.836], [9.725, 8.785, 14.656], [2.535, 3.349, 7.137], [4.111, 5.93, 5.834], [8.146, 3.923, 10.346], [6.579, 3.515, 7.614], [1.58, 10.121, 14.276], [0.682, 0.756, 9.656], [3.417, 2.186, 13.239], [0.553, 6.881, 11.735], [9.838, 8.545, 9.669], [4.159, 5.885, 7.458], [8.142, 3.76, 7.336], [2.794, 3.078, 8.706], [8.293, 2.688, 13.826], [2.338, 4.498, 11.262], [0.031, 2.539, 11.906], [8.94, 2.442, 6.735], [2.239, 0.499, 6.02], [9.228, 8.556, 6.678], [8.087, 7.658, 5.908], [5.133, 6.892, 8.301], [8.111, 5.044, 6.311], [3.501, 2.99, 5.872], [4.367, 2.756, 8.905], [4.866, 2.257, 6.362], [0.394, 1.147, 11.193], [2.849, 6.98, 5.515], [7.743, 5.233, 11.238], [3.508, 9.333, 8.196], [3.264, 0.193, 7.302], [6.653, 6.576, 7.852], [2.259, 8.384, 7.733], [7.688, 0.466, 10.711], [3.859, 4.548, 11.793], [1.349, 3.464, 12.024], [4.641, 8.304, 10.667], [0.204, 7.961, 6.22], [2.293, 4.257, 9.658], [6.892, 2.922, 10.322], [9.971, 5.928, 12.468], [8.794, 8.729, 10.902], [2.912, 0.72, 17.035], [8.663, 4.085, 8.847], [6.496, 1.366, 10.132], [3.649, 9.352, 9.836], [9.449, 3.345, 11.057], [8.424, 5.596, 12.679], [1.932, 1.702, 9.168], [9.746, 2.203, 13.275], [9.102, 10.183, 6.426], [2.8, 1.732, 5.09], [9.939, 0.973, 8.654], [10.099, 8.37, 22.28], [4.821, 10.692, 18.949], [1.533, 3.26, 18.42], [6.599, 3.122, 22.282], [1.146, 5.699, 19.047], [1.352, 4.415, 22.654], [3.099, 1.646, 20.893], [1.544, 8.388, 18.453], [10.097, 9.621, 20.696], [3.099, 3.12, 22.28], [4.826, 1.718, 17.256], [10.247, 9.458, 18.605], [10.288, 5.227, 16.814], [7.805, 8.594, 14.755], [8.349, 1.976, 22.707], [3.099, 6.897, 20.895], [6.6, 6.896, 20.894], [8.347, 9.665, 22.654], [8.349, 5.784, 21.182], [8.441, 10.486, 18.968], [10.1, 6.899, 20.891], [1.348, 1.974, 22.705], [2.864, 1.01, 14.767], [5.303, 7.299, 14.419], [5.19, 5.946, 16.493], [10.03, 4.396, 18.536], [3.099, 8.37, 22.282], [4.848, 1.974, 22.706], [1.373, 0.436, 19.021], [4.79, 1.719, 15.341], [10.098, 1.648, 20.894], [4.475, 10.378, 13.686], [6.551, 7.859, 18.384], [4.85, 7.224, 22.706], [3.801, 7.235, 15.79], [6.598, 9.62, 20.698], [10.098, 4.371, 20.7], [7.452, 9.854, 16.403], [6.63, 9.73, 18.446], [8.424, 1.163, 16.901], [6.6, 8.369, 22.281], [2.708, 6.063, 17.061], [10.312, 10.714, 16.977], [4.845, 4.415, 22.655], [8.345, 4.416, 22.656], [8.26, 4.345, 13.761], [6.599, 1.647, 20.894], [6.695, 1.474, 17.786], [8.351, 7.224, 22.707], [4.849, 0.534, 21.181], [9.648, 7.908, 17.694], [4.191, 3.398, 17.784], [3.099, 4.37, 20.696], [3.087, 4.792, 18.548], [6.588, 5.926, 18.082], [1.348, 0.535, 21.179], [4.824, 5.703, 19.1], [4.849, 5.785, 21.182], [4.848, 9.664, 22.655], [8.347, 0.536, 21.181], [6.598, 4.369, 20.698], [3.02, 6.02, 14.219], [3.044, 9.674, 18.479], [1.347, 9.665, 22.652], [8.302, 2.21, 15.337], [8.365, 5.454, 19.027], [3.099, 9.619, 20.697], [10.099, 3.12, 22.282], [0.775, 6.87, 17.144], [1.348, 5.785, 21.182], [1.348, 7.224, 22.706], [9.701, 2.507, 17.843], [1.458, 2.24, 15.676], [4.277, 6.058, 12.966], [7.53, 7.056, 16.043], [7.149, 4.53, 16.559], [0.892, 8.1, 12.744], [4.071, 8.779, 17.049], [5.095, 1.422, 13.012], [7.383, 9.571, 13.03], [6.652, 5.624, 15.139], [6.931, 2.124, 13.169], [1.536, 7.82, 15.444], [1.059, 1.765, 17.393], [7.705, 6.755, 13.532], [5.615, 4.879, 13.683]]}, "run_times": ["melt and quench of 2 cells with the learned potential PET-MAD, 64 runs (158 atoms): 1,985 to 5,702 s each on 4 vCPUs (AMD EPYC, Intel Xeon).", "r²SCAN relaxation, 128 runs (158 atoms): 85 to 743 s each on 16 vCPUs (AMD EPYC, Intel Xeon).", "HSE06 single point, 4 runs (158 atoms): 402 to 542 s each on 16 vCPUs (AMD EPYC)."]}